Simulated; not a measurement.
{"formula": "Cs2RbPtO2", "space_group": "Pnnm", "property": "band gap", "method": {"name": "HSE06, without phonons or spin–orbit coupling", "program": "dft", "known_error": "In our one test on a magnet of a 4d or 5d metal HSE06's gap was about 2 eV wider than the measured one, and in 44 magnetic insulators of 3d metals it missed by 0.7 eV on average."}, "notes": ["Whether the gap is direct is judged in the zone of the magnetic cell, which is twice as large as the crystal's primitive cell and folds its bands.", "Spin–orbit coupling, which is left out, may change this gap.", "The remaining notes are on the crystal's structure and ground state.", "The magnetic orders were compared without spin–orbit coupling, which is strong on Pt, and can change which is lowest.", "r²SCAN+rVV10 can choose the wrong magnetic order, or give one to a crystal that really has none."], "caution": "Some of these results are doubtful; see the notes after them.", "values": {"band_gap_eV": 1.59, "gap_type": "indirect", "least_direct_gap_eV": 1.68, "band_gap_with_spin_orbit_eV": null, "sizes_of_the_largest_moments_within_atomic_spheres_μB": {"Pt": 0.43, "O": 0.2}}, "structure": {"cell": {"a": 6.195, "b": 11.28, "c": 4.574}, "sites": [["Cs", "4g", 0.3955, 0.2351, 0], ["Rb", "2a", 0, 0, 0], ["Pt", "2c", 0, 0.5, 0], ["O", "4g", 0.2534, 0.6009, 0]], "relaxed_in": "r²SCAN+rVV10", "starting_structure": "a calculated one from the Alexandria database"}, "ground_state": {"method": "r²SCAN+rVV10", "program": "dft", "energy_above_hull_meV_per_atom": 20, "band_gap_eV": 0.28, "band_gap_with_spin_orbit_eV": 0.27, "magnetic_order": "antiferromagnetic"}, "notes_on_the_results": {"notes": ["HSE06 can hold up moments and open a false gap in a compound of a 4d or 5d metal that is really a metal, as many ruthenates and molybdates are.", "HSE06 with spin–orbit coupling isn't set up here for magnets. The change that the coupling makes in r²SCAN+rVV10 would leave a gap of 1.58 eV, but what it does to this partly filled shell there needn't hold in HSE06."]}, "run_times": {"this_property": ["HSE06 single point with band energies, 2 runs (24 atoms, 16 k-points, bands at 6 k-points, spin-polarised): 74 to 89 s each on 32 vCPUs (Intel Xeon)."]}}